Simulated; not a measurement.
{"formula": "Y2Pd5Ge2", "space_group": "P4/mmm", "property": "Bader charges", "method": {"name": "r²SCAN, with Bader's analysis of the density", "program": "our DFT code", "known_error": "In our tests on over 100 crystals, our DFT code's and VASP's mean charges of an element differed by 0.01 e in the median, and by about 0.3 e at most, in perchlorates, where our DFT code's match a calculation with all the electrons."}, "notes": ["Sites are numbered by element in the order of the structure's list, and are given only where an element's atoms differ by 0.05 e or more.", "A Bader charge is not an oxidation state: in a salt it's usually smaller, and in an alloy it also counts how the atoms share the space.", "Our own script averages the atoms' charges, and gives any maximum of the density on a bond between two like atoms of a non-metal or metalloid to those atoms.", "Electrons between the atoms, as in an electride, count as an atom's unless the density has a maximum there."], "structure": {"cell": {"a": 4.188, "c": 9.081}, "sites": [["Y", "1a", 0, 0, 0], ["Y", "1b", 0, 0, 0.5], ["Pd", "1c", 0.5, 0.5, 0], ["Pd", "4i", 0, 0.5, 0.2237], ["Ge", "2h", 0.5, 0.5, 0.3668]], "relaxed_in": "r²SCAN", "starting_structure": "a calculated one from the Alexandria database"}, "values": {"mean_charges_e": {"Y": 1.78, "Pd": -0.63, "Ge": -0.22}, "charges_of_unlike_sites_e": {"Y1": 1.75, "Y2": 1.82}, "mean_basin_volumes_Å3": {"Y": 14.6, "Pd": 19.1, "Ge": 17.4}}, "ground_state": {"method": "r²SCAN", "program": "our DFT code", "energy_above_hull_meV_per_atom": 12, "magnetic_order": "none"}, "run_times": {"this_property": ["Our DFT code, r²SCAN single point with Bader charges (9 atoms, 576 k-points): 27 s on 4 vCPUs (AMD EPYC)."]}}